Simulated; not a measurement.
{"formula": "Zr3TiSe8", "space_group": "R-3m", "property": "orbital make-up of the electronic states", "method": {"name": "r²SCAN+rVV10, with Löwdin's projections of the states", "program": "our DFT code", "known_error": "In our tests on 61 crystals, our DFT code and VASP agreed within 0.05 eV on a centre and 1 point on a share nine times in ten, but another choice of orbitals often changes a share by 10 to 60% of itself, and typically moves a centre by 0.1 eV, or by 0.3 for an early metal's d and 0.7 for a metal's p."}, "notes": ["Our DFT code projects the states on free atoms' orbitals, made orthogonal by Löwdin's method, and our own script averages over energy, so counts and shares are approximate.", "A shell's centre is the mean energy of the middle 80% of its filled states, over all its element's atoms, and its marks are the means around their 10% and 90% points. Its count includes its share of the bonds, so a formally empty shell has one too.", "Energies are from the valence-band top, and states are counted down to −17 eV. A shell may have gaps between its marks, so its centre is a mean and needn't be a level. Weight in a distant band can pull a mark far out, and the centre too.", "The shares of the highest filled and the lowest empty state are means over any states that are degenerate with them. Those within 0.3 eV can differ, since a flatter band nearby can outweigh that state.", "The rest of the states lies in shells that aren't named, such as most elements' outer s, or in no orbital, as between the atoms. Most metals' empty p shells aren't projected on, so their neighbours' counts and shares take in part of that weight.", "These states are calculated without spin–orbit coupling, which would split Se 4p."], "caution": "The crystal's structure or ground state is in some doubt; see the notes after the results.", "values": {"filled_shells": {"Zr 4d": {"electrons_per_atom": 2.7, "centre_eV": null, "lower_mark_eV": null, "upper_mark_eV": -1.7}, "Ti 3d": {"electrons_per_atom": 2.6, "centre_eV": -2.81, "lower_mark_eV": null, "upper_mark_eV": -1.5}, "Se 4p": {"electrons_per_atom": 4.5, "centre_eV": -2.62, "lower_mark_eV": -4.2, "upper_mark_eV": -1.1}}, "shares_within_0.3_eV_of_the_valence_band_top_percent": {"Se 4p": 93, "Zr 4d": 4, "Ti 3d": 2, "the rest": 2}, "shares_within_0.3_eV_of_the_conduction_band_bottom_percent": {"Ti 3d": 41, "Zr 4d": 39, "Se 4p": 15, "the rest": 5}, "shares_of_the_highest_filled_state_percent": {"Se 4p": 98, "the rest": 2}, "shares_of_the_lowest_empty_state_percent": {"Zr 4d": 46, "Ti 3d": 35, "Se 4p": 14, "the rest": 5}}, "structure": {"cell": {"a": 7.473, "c": 18.978}, "sites": [["Zr", "9d", 0.5, 0, 0.5], ["Ti", "3b", 0, 0, 0.5], ["Se", "6c", 0, 0, 0.2503], ["Se", "18h", 0.1606, 0.8394, 0.5813]], "relaxed_in": "r²SCAN+rVV10", "starting_structure": "a calculated one from the Alexandria database"}, "ground_state": {"method": "r²SCAN+rVV10", "program": "our DFT code", "energy_above_hull_meV_per_atom": 25, "magnetic_order": "none"}, "notes_on_the_results": {"notes": ["Part of Zr 4d lies far down, among the s bands, which pull its lower mark down to −9.3 eV, and can pull its centre too, which comes out at −3.27 eV, so neither is given as a value.", "Part of Ti 3d lies far down, among the s bands, which pull its lower mark down to −6.5 eV, so that isn't given as a value.", "The remaining notes are on the crystal's structure and ground state.", "The crystal's relaxation began in space group C2/m with 12 atoms in the primitive cell, and ended within 0.03 Å of the higher symmetry of space group R-3m.", "In r²SCAN+rVV10, a gap as narrow as this crystal's is often half the real one, or less."]}, "run_times": {"this_property": ["Our DFT code, r²SCAN+rVV10 single point with density of states (12 atoms, 6×6×6 k-mesh, 11×11×11 k-mesh for the density of states): 67 s on 16 vCPUs (AMD EPYC)."]}}